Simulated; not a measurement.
{"step": "HI* → H* + I*", "covered_by": "I*, 5 in the cell, or 4.9 a nm²", "face": "RhAl(110)", "about": "Part of a network of reactions for the thermal atomic layer deposition of RhAl on itself. The slab was cut from the crystal at rev-vdW-DF2's lattice (a = 2.990 Å), and is 6.4 Å thick, with its lowest 50% of atoms held and Al and Rh outermost. In rev-vdW-DF2 it had the lowest surface energy of 8 endings of 5 low-index faces that aren't polar, each in its smallest cell, at chemical potentials midway between those of the film's equilibria with its two neighbouring solids. In rev-vdW-DF2's tests of this slab with Cl, CO and an adatom, a finer k-mesh than the energies' moved an energy of adsorption by up to 0.04 eV (2.3%), a wider cell (where the site was the same) by 0.009 eV (0.5%), and more held layers by 0.06 eV (3.7%), where the percentages are of those energies' mean size.", "method": "Plane-wave PAW DFT in our DFT code. rev-vdW-DF2 made the structures and vibrations, from starts that learned potentials proposed, and r²SCAN+rVV10, optB88-vdW and RPBE are single points on those structures. optB88-vdW is close kin to rev-vdW-DF2, so their agreement shows little. RPBE has no dispersion, so it binds large fragments too weakly, to the slab and to each other. A star marks what is adsorbed. Energies are electronic, with no zero-point energy unless they say so. PET-MAD ran with D3 dispersion. The slab is Al32Rh32, with its lowest 32 atoms held, in a cell of 1.01 nm² by 25 Å, with a dipole correction. Its k-mesh is 2×2 shifted for structures and 3×3 for energies, which are extrapolated from a Gaussian smearing of 0.2 eV. Each energy had a search for lower electronic states. rev-vdW-DF2's also tested for a magnet, and the other methods have spin only where it found one. In a bond or a structure the slab's atoms are marked (s) and the layer's (l), and z is from the slab's highest atom under the layer alone. Atoms count as bonded within 1.22 times the sum of their covalent radii plus 0.1 Å, and hollows of different stacking aren't told apart. Wavenumbers are with the slab held still, so by the reduced mass the stretch of a bond to one of its atoms is too low, by up to about half where that atom is much the lighter. The layer is held still too, so the stretch of a heavy atom's bond to one of its light atoms can be several times too low. The layer's copies are spectators, and whatever the equation names is added to them. Every structure has that same count, which stay whole on the slab but are arranged anew, and its energy is taken against the layer alone, as its own search arranged it, which needn't be the lowest way. What is added can squeeze the spectators into the rest of a small cell, which can cost more than on a wide face at this coverage. Only a metal atom that is added, bare or in a complex, may bond to spectators, and not if one of its ligands is their like. Any other bond to one counts as another species, and so as another step. Whether such a layer would form, or last at a process's temperature, isn't tested here. Each reactant and product is at its lowest found, in a cell of its own with the whole layer.", "the_layer_alone_in_rev-vdW-DF2": {"copies_by_their_bonds": {"I to 1 Al and 2 Rh": 3, "I to 1 Al and 1 Rh": 2}}, "search": "The learned potential PET-MAD began 18 scans and 40 guesses with the bonds half made, tried tops in 112 further arrangements of the spectators, and refined the lowest. DFT tried 2 of its lowest paths, and a lower one may exist. Moves between sites, of the spectators too, are taken to be faster than the step.", "known_errors": ["Against 15 barriers of small molecules on Ru, Rh, Ir and NiAl, derived from measurements (three are those of functionals that match molecular beams, one of them RPBE), the mean absolute error was 0.41 eV (46% of the mean size) in rev-vdW-DF2, 0.50 (55%) in r²SCAN+rVV10, 0.35 (39%) in optB88-vdW and 0.16 (18%) in RPBE. On average rev-vdW-DF2 put the 7 from the gas 0.56 eV (77%) too low, the 5 splittings on the surface 0.29 eV (31%) too low and the 3 recombinations 0.28 eV (22%) too high. In rev-vdW-DF2, 29 differences between them of over 0.2 eV (0.87 on average) were 58% off, and 86% had the right sign. So rev-vdW-DF2 missed our pass mark (0.2 eV and 25%, with differences under 50% off and 85% right in sign). RPBE met it. Trends between faces are barely tested. No measured case had a halogen, a precursor or a large ligand, or was on Mo or a silicide.", "That check is of clean faces. Among spectators only two values were checked, water's binding among O on Ru and CO's barrier to burning among O on Rh (with 0.44 of a layer, against the measured 0.5), and the mean absolute error was 0.18 eV (20% of the mean size) in rev-vdW-DF2, 0.33 (37%) in r²SCAN+rVV10, 0.18 (21%) in optB88-vdW and 0.27 (30%) in RPBE. These are too few for a pass.", "A lower arrangement may exist. A fragment that is no step's reactant has seldom had such a start.", "Of 161 random states and tops on covered faces, a search twice as long from another seed found one lower by over 0.1 eV for 29 (18%), by 1.12 eV at most, and only a higher one for 25. It found one for 1 of the 2 that had none.", "In 14 random cases with no spin in the narrower cells, VASP's r²SCAN+rVV10 gave the saddles' heights over their two ends within 0.008 eV of this program's on average (1.0% of their mean size), and 0.04 eV at worst."], "outcome": "The top is a saddle that was converged on DFT's forces, with a negative curvature along its mode. DFT relaxations from its two sides gave the structures before and after it. Those could stop at 0.05 eV/Å, so either may be a shelf and no true minimum.", "top_above_the_reactants_eV": {"covered": {"r²SCAN+rVV10": 0.4, "optB88-vdW": 0.41, "RPBE": 0.6}, "clean": {"rev-vdW-DF2": 0.01, "r²SCAN+rVV10": 0.01, "optB88-vdW": 0.01, "RPBE": 0.03}}, "top_above_the_free_molecule_eV": {"covered": {"r²SCAN+rVV10": 0.06, "RPBE": 0.8, "signs": "agree"}, "clean": {"rev-vdW-DF2": -0.64, "r²SCAN+rVV10": -0.75, "optB88-vdW": -0.62, "RPBE": -0.11}}, "top_above_the_products_eV": {"covered": {"r²SCAN+rVV10": 1.63, "optB88-vdW": 1.46, "RPBE": 1.37}, "clean": {"rev-vdW-DF2": 1.85, "r²SCAN+rVV10": 2.03, "optB88-vdW": 1.8, "RPBE": 1.76}}, "reaction_energy_eV": {"covered": {"rev-vdW-DF2": -1.1, "r²SCAN+rVV10": -1.22, "optB88-vdW": -1.05, "RPBE": -0.77, "range": "0.45 eV, 43% of their mean size (0.17 eV without RPBE)", "signs": "agree"}, "clean": {"rev-vdW-DF2": -1.85, "r²SCAN+rVV10": -2.03, "optB88-vdW": -1.78, "RPBE": -1.73}}, "rise_of_the_top_from_the_clean_face_eV": {"r²SCAN+rVV10": 0.81, "optB88-vdW": 0.67, "RPBE": 0.9, "signs": "agree"}, "rates": {"about": "By transition-state theory, at kT/h over the highest in free energy of the top and the two sides, with no tunnelling, diffusion or count of equivalent paths. Where two fragments meet, a constant is per site, and is to be multiplied by both coverages. The adsorbate's atoms vibrate harmonically on a rigid slab, with imaginary modes and those under 50 cm⁻¹ raised to that, which understates the entropy of what is loosely bound. They leave out the layer's own vibrations and the entropy of its arrangements.", "°C": [200, 300, 400], "forward": {"rev-vdW-DF2_zero_point_change_to_the_top_eV": -0.08, "rev-vdW-DF2_prefactor_over_the_top_at_300_°C_per_s": "1.5e+12", "log10_rate_constant_per_s": {"rev-vdW-DF2": [9.2, 9.8, 10.1], "r²SCAN+rVV10": [8.7, 9.3, 9.8], "optB88-vdW": [8.7, 9.3, 9.8], "RPBE": [6.6, 7.6, 8.3], "range": [2.6, 2.2, 1.8], "range_without_RPBE": [0.5, 0.5, 0.3]}}, "backward": {"rev-vdW-DF2_zero_point_change_to_the_top_eV": -0.1, "rev-vdW-DF2_prefactor_over_the_top_at_300_°C_per_s": "1.4e+13", "log10_rate_constant_per_s": {"rev-vdW-DF2": [-1.3, 1.3, 3.1], "r²SCAN+rVV10": [-3.2, -0.3, 1.8], "optB88-vdW": [-1.4, 1.2, 3.1], "RPBE": [-0.5, 2.0, 3.7], "range": [2.7, 2.3, 1.9], "range_without_RPBE": [1.9, 1.6, 1.3]}}, "from_the_gas": {"about": "Of an ideal gas that is trapped at every collision, and then either leaves or takes this step, on 15 sites a nm². It assumes a free way to where the path begins, which may be a ready hole in the layer, so the real chance may be orders of magnitude lower.", "collisions_per_site_and_s_at_10_Pa": [7100.0, 6500.0, 6000.0], "log10_chance_per_collision_if_the_way_in_is_free": {"rev-vdW-DF2": [-2.5, -2.3, -2.2], "r²SCAN+rVV10": [-2.5, -2.4, -2.3], "optB88-vdW": [-2.4, -2.3, -2.2], "RPBE": [-10.4, -8.9, -7.8], "range": [8.0, 6.6, 5.6], "range_without_RPBE": [0.1, 0.1, 0.1]}}}, "in_rev-vdW-DF2": {"apart": {"HI*": "it lies clear of the slab", "H*": "H to 1 Al and 2 Rh", "I*": "I to 1 Al and 1 Rh"}, "along_the_path": {"before": {"eV_against_the_top_on_the_structures_mesh": -0.28, "parting_I1–H2_Å": 1.64, "bonded": "it lies clear of the slab"}, "top": {"eV_against_the_top_on_the_structures_mesh": 0.0, "parting_I1–H2_Å": 1.88, "bonded": "no bond to the slab"}, "after": {"eV_against_the_top_on_the_structures_mesh": -0.84, "parting_I1–H2_Å": 3.31, "bonded": "I to 1 Al; H to 1 Al and 2 Rh"}}, "at_the_top": {"bonds_to_the_slab_Å": "none, and the nearest contact is 2.12 Å", "own_bonds_Å": {"I1–H2": 1.88}, "bader_charge_e": -0.27, "bader_charges_e": {"I1": -0.2, "H2": -0.07}, "work_function_eV": {"the_layer_alone": 4.95, "with_it": 5.09}, "wavenumbers_cm-1": "443i 34 71 109 439 617", "to_the_nearest_spectators_Å": ["I1–I(l) 3.65", "I1–I(l) 3.67", "I1–I(l) 4.11"], "structure_Å": "I1 0.00 0.00 3.26; H2 -0.52 0.79 1.63; I(l) 1.06 3.32 2.19; I(l) -2.78 -2.12 2.15; I(l) 3.99 -0.38 2.36"}}, "notes": ["HI* is bound differently on the clean face (I to 1 Rh), so the two faces' values are of unlike states.", "On the clean face, the saddle's mode hardly changes the reacting I–H distance, so it's mainly another motion, such as a turn, a slide or an approach to the slab.", "In RPBE the reactant lies above the free molecule at this structure, so barriers and rates from that state mean little there."], "doubts": ["Some of these results are doubtful; see the notes after them."], "notes_on_the_results": {"doubts": ["In rev-vdW-DF2 3 of 5 starts of HI* didn't stay as they were. The lowest of those bonded to a spectator, or changed or pushed off one, 0.28 eV below the given state, which may be short-lived.", "In rev-vdW-DF2 1 of 5 starts of HI* on the clean face didn't stay as they were. The lowest of those became H* + I*, 1.77 eV below the given state, which may be short-lived."]}, "run_times": ["a search for a fragment's layers with the learned potential PET-MAD (74 atoms): 1,069 s on 16 vCPUs (AMD EPYC).", "anneals by molecular dynamics, and relaxations with a learned potential, and not DFT (69 atoms): 113 s on one shared H100.", "relaxations with a learned potential, and not DFT (69 atoms): 1 s on one shared H100.", "rev-vdW-DF2 relaxation of a slab in our DFT code, 4 runs (69 atoms): 44 to 69 s each on 16 vCPUs (AMD EPYC).", "rev-vdW-DF2 single point on a slab in our DFT code, with a search for lower electronic states, 4 runs (69 to 71 atoms): 31 to 289 s each on 16 vCPUs (AMD EPYC, Intel Xeon).", "a search for a fragment's poses with the learned potential PET-MAD (66 atoms): 159 s on 16 vCPUs (Intel Xeon).", "a search for a step's saddles with the learned potential PET-MAD, 2 runs (66 to 71 atoms): 495 to 1,316 s each on 16 vCPUs (AMD EPYC, Intel Xeon).", "a search for a fragment's poses among spectators with the learned potential PET-MAD (71 atoms): 151 s on 16 vCPUs (AMD EPYC).", "rev-vdW-DF2 search for a saddle and its ends in our DFT code, with the learned potential PET-MAD choosing the steps (71 atoms): 554 s on 16 vCPUs (AMD EPYC).", "r²SCAN+rVV10 single point on a slab in our DFT code, with a search for lower electronic states, 2 runs (69 to 71 atoms): 147 to 318 s each on 16 vCPUs (Intel Xeon).", "optB88-vdW single point on a slab in our DFT code, with a search for lower electronic states, 2 runs (69 to 71 atoms): 30 to 51 s each on 16 vCPUs (AMD EPYC, Intel Xeon).", "RPBE single point on a slab in our DFT code, with a search for lower electronic states, 2 runs (69 to 71 atoms): 37 to 40 s each on 16 vCPUs (Intel Xeon).", "rev-vdW-DF2 force constants of an adsorbate by finite differences in our DFT code (71 atoms): 122 s on 16 vCPUs (AMD EPYC)."]}